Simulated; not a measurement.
{"series": "Ions by the loss of CF3 from AsHₙ(CF3), in the gas", "what_changes": "the number of H ligands, n", "about": "These values are gathered from the members' own records, and the series may have further members that aren't given here. A pair of members is compared in the methods that have both. The methods disagree on it if two put it in opposite orders, each by more than any stated margin, and it's otherwise too close to tell if one is within that margin. Signs are counted likewise. A percentage is null where the mean size is within the margin. Agreement between methods doesn't show that they're right.", "quantities": [{"quantity": "the threshold at 0 K of dissociative attachment, with the electron on what is lost, in eV", "methods_and_checks": ["A threshold is the least energy that an electron has to bring for the parts at rest, with no barrier or resonance calculated, and a negative one means that the step gives out energy. Single points in PySCF, in a triple-zeta basis with diffuse functions (quadruple zeta for CCSD(T)), on ωB97X-D3(BJ) structures, with a shared spin–orbit shift and, unless the value is vertical, zero-point energy. A member may never have been made. Each ion has the lowest form that any start reached. Other isomers weren't searched for, and may lie lower. Thresholds of attachment aren't checked against measurements."], "members": [{"member": "e⁻ + As(CF3) → As + CF3⁻", "ωB97M-V": 0.57, "PBE0-D3(BJ)": 0.8, "r²SCAN-D4": 0.78, "B2GP-PLYP-D3(BJ)": 0.6, "CCSD(T)": 0.47}, {"member": "e⁻ + AsH(CF3) → AsH + CF3⁻", "ωB97M-V": 0.74, "PBE0-D3(BJ)": 0.94, "r²SCAN-D4": 0.89, "B2GP-PLYP-D3(BJ)": 0.78, "CCSD(T)": 0.69}, {"member": "e⁻ + AsH2(CF3) → AsH2 + CF3⁻", "ωB97M-V": 0.92, "PBE0-D3(BJ)": 1.1, "r²SCAN-D4": 1.02, "B2GP-PLYP-D3(BJ)": 0.98, "CCSD(T)": 0.93}], "agreement": {"margin": 0.05, "all methods": {"on_each_member's_sign": {"agree": 3, "disagree": 0}, "on_each_pair's_order": {"agree": 3, "disagree": 0}}, "PBE0-D3(BJ) against ωB97M-V": {"on_each_member's_sign": {"agree": 3, "disagree": 0}, "on_each_pair's_order": {"agree": 3, "disagree": 0}, "mean_difference": 0.203, "mean_absolute_difference_as_percent_of_the_mean_size": 27.4, "mean_absolute_difference_in_changes_between_members_as_percent_of_their_mean_size": 14.3}, "r²SCAN-D4 against ωB97M-V": {"on_each_member's_sign": {"agree": 3, "disagree": 0}, "on_each_pair's_order": {"agree": 3, "disagree": 0}, "mean_difference": 0.153, "mean_absolute_difference_as_percent_of_the_mean_size": 20.6, "mean_absolute_difference_in_changes_between_members_as_percent_of_their_mean_size": 31.4}, "B2GP-PLYP-D3(BJ) against ωB97M-V": {"on_each_member's_sign": {"agree": 3, "disagree": 0}, "on_each_pair's_order": {"agree": 3, "disagree": 0}, "mean_difference": 0.0433, "mean_absolute_difference_as_percent_of_the_mean_size": 5.8, "mean_absolute_difference_in_changes_between_members_as_percent_of_their_mean_size": 8.6}, "CCSD(T) against ωB97M-V": {"on_each_member's_sign": {"agree": 3, "disagree": 0}, "on_each_pair's_order": {"agree": 3, "disagree": 0}, "mean_difference": -0.0467, "mean_absolute_difference_as_percent_of_the_mean_size": 7.2, "mean_absolute_difference_in_changes_between_members_as_percent_of_their_mean_size": 31.4}}}, {"quantity": "the threshold at 0 K of dissociative ionisation, in eV", "methods_and_checks": ["A threshold is the least energy that an electron has to bring for the parts at rest, with no barrier or resonance calculated, and a negative one means that the step gives out energy. Single points in PySCF, in a triple-zeta basis with diffuse functions (quadruple zeta for CCSD(T)), on ωB97X-D3(BJ) structures, with a shared spin–orbit shift and, unless the value is vertical, zero-point energy. A member may never have been made. Each ion has the lowest form that any start reached. Other isomers weren't searched for, and may lie lower. The check that follows covers only the members that are marked as within it. On 16 measured thresholds of dissociative ionisation (of halomethanes, three hydrides and three carbonyls), ωB97M-V is off by a mean of 0.25 eV (2.1%), which passes the limit of 3% that was set beforehand, as do its trends."], "members": [{"member": "e⁻ + As(CF3) → As⁺ + CF3 + 2 e⁻", "note": "One determinant may give only part of the spin–orbit lowering of the free As⁺, so thresholds that produce it may be too high.", "ωB97M-V": 12.02, "PBE0-D3(BJ)": 12.12, "r²SCAN-D4": 12.25, "B2GP-PLYP-D3(BJ)": 11.94, "CCSD(T)": 12.03}, {"member": "e⁻ + AsH(CF3) → AsH⁺ + CF3 + 2 e⁻", "ωB97M-V": 12.01, "PBE0-D3(BJ)": 12.07, "r²SCAN-D4": 12.19, "B2GP-PLYP-D3(BJ)": 11.92, "CCSD(T)": 12.01}, {"member": "e⁻ + AsH2(CF3) → AsH2⁺ + CF3 + 2 e⁻", "ωB97M-V": 12.07, "PBE0-D3(BJ)": 12.09, "r²SCAN-D4": 12.19, "B2GP-PLYP-D3(BJ)": 11.98, "CCSD(T)": 12.04}], "agreement": {"margin": 0.05, "all methods": {"on_each_member's_sign": {"agree": 3, "disagree": 0}, "on_each_pair's_order": {"agree": 0, "disagree": 0, "too_close_to_tell": 3}}, "PBE0-D3(BJ) against ωB97M-V": {"on_each_member's_sign": {"agree": 3, "disagree": 0}, "on_each_pair's_order": {"agree": 0, "disagree": 0, "too_close_to_tell": 3}, "mean_difference": 0.06, "mean_absolute_difference_as_percent_of_the_mean_size": 0.5, "mean_absolute_difference_in_changes_between_members_as_percent_of_their_mean_size": null}, "r²SCAN-D4 against ωB97M-V": {"on_each_member's_sign": {"agree": 3, "disagree": 0}, "on_each_pair's_order": {"agree": 0, "disagree": 0, "too_close_to_tell": 3}, "mean_difference": 0.177, "mean_absolute_difference_as_percent_of_the_mean_size": 1.5, "mean_absolute_difference_in_changes_between_members_as_percent_of_their_mean_size": null}, "B2GP-PLYP-D3(BJ) against ωB97M-V": {"on_each_member's_sign": {"agree": 3, "disagree": 0}, "on_each_pair's_order": {"agree": 1, "disagree": 0, "too_close_to_tell": 2}, "mean_difference": -0.0867, "mean_absolute_difference_as_percent_of_the_mean_size": 0.7, "mean_absolute_difference_in_changes_between_members_as_percent_of_their_mean_size": null}, "CCSD(T) against ωB97M-V": {"on_each_member's_sign": {"agree": 3, "disagree": 0}, "on_each_pair's_order": {"agree": 0, "disagree": 0, "too_close_to_tell": 3}, "mean_difference": -0.00667, "mean_absolute_difference_as_percent_of_the_mean_size": 0.1, "mean_absolute_difference_in_changes_between_members_as_percent_of_their_mean_size": null}}}, {"quantity": "the threshold at 0 K of dissociative attachment, with the electron on what remains, in eV", "methods_and_checks": ["A threshold is the least energy that an electron has to bring for the parts at rest, with no barrier or resonance calculated, and a negative one means that the step gives out energy. Single points in PySCF, in a triple-zeta basis with diffuse functions (quadruple zeta for CCSD(T)), on ωB97X-D3(BJ) structures, with a shared spin–orbit shift and, unless the value is vertical, zero-point energy. A member may never have been made. Each ion has the lowest form that any start reached. Other isomers weren't searched for, and may lie lower. Thresholds of attachment aren't checked against measurements."], "members": [{"member": "e⁻ + As(CF3) → As⁻ + CF3", "ωB97M-V": 1.61, "PBE0-D3(BJ)": 1.5, "r²SCAN-D4": 1.43, "B2GP-PLYP-D3(BJ)": 1.55, "CCSD(T)": 1.52}, {"member": "e⁻ + AsH(CF3) → AsH⁻ + CF3", "ωB97M-V": 1.53, "PBE0-D3(BJ)": 1.41, "r²SCAN-D4": 1.34, "B2GP-PLYP-D3(BJ)": 1.47, "CCSD(T)": 1.44}, {"member": "e⁻ + AsH2(CF3) → AsH2⁻ + CF3", "ωB97M-V": 1.57, "PBE0-D3(BJ)": 1.43, "r²SCAN-D4": 1.36, "B2GP-PLYP-D3(BJ)": 1.51, "CCSD(T)": 1.47}], "agreement": {"margin": 0.05, "all methods": {"on_each_member's_sign": {"agree": 3, "disagree": 0}, "on_each_pair's_order": {"agree": 1, "disagree": 0, "too_close_to_tell": 2}}, "PBE0-D3(BJ) against ωB97M-V": {"on_each_member's_sign": {"agree": 3, "disagree": 0}, "on_each_pair's_order": {"agree": 1, "disagree": 0, "too_close_to_tell": 2}, "mean_difference": -0.123, "mean_absolute_difference_as_percent_of_the_mean_size": 7.9, "mean_absolute_difference_in_changes_between_members_as_percent_of_their_mean_size": 37.5}, "r²SCAN-D4 against ωB97M-V": {"on_each_member's_sign": {"agree": 3, "disagree": 0}, "on_each_pair's_order": {"agree": 1, "disagree": 0, "too_close_to_tell": 2}, "mean_difference": -0.193, "mean_absolute_difference_as_percent_of_the_mean_size": 12.3, "mean_absolute_difference_in_changes_between_members_as_percent_of_their_mean_size": 37.5}, "B2GP-PLYP-D3(BJ) against ωB97M-V": {"on_each_member's_sign": {"agree": 3, "disagree": 0}, "on_each_pair's_order": {"agree": 1, "disagree": 0, "too_close_to_tell": 2}, "mean_difference": -0.06, "mean_absolute_difference_as_percent_of_the_mean_size": 3.8, "mean_absolute_difference_in_changes_between_members_as_percent_of_their_mean_size": 0.0}, "CCSD(T) against ωB97M-V": {"on_each_member's_sign": {"agree": 3, "disagree": 0}, "on_each_pair's_order": {"agree": 1, "disagree": 0, "too_close_to_tell": 2}, "mean_difference": -0.0933, "mean_absolute_difference_as_percent_of_the_mean_size": 5.9, "mean_absolute_difference_in_changes_between_members_as_percent_of_their_mean_size": 12.5}}}]}